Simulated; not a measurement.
{"formula": "NH4AgMoSe4", "space_group": "P1", "property": "band gap", "method": {"name": "HSE06, without phonons or spin–orbit coupling, but for the values that name the coupling", "program": "dft", "known_error": "In our tests on nine compounds of Cu with an early transition metal, HSE06 was usually too wide, by 0.3 eV on average, and in two such oxides of Ag it was within 0.25."}, "notes": ["Coordinates of k are in the reciprocal axes of the conventional cell."], "values": {"band_gap_eV": 1.4, "gap_type": "indirect", "valence_top_at": "zone-boundary point k = (0.5, 0.5, 0.5)", "conduction_bottom_at": "zone-boundary point k = (0, 0.5, 0.5)", "least_direct_gap_eV": 1.74, "least_direct_gap_at": "zone-boundary point k = (0.5, 0.5, 0.5)", "band_gap_with_spin_orbit_eV": 1.39}, "structure": {"cell": {"a": 5.89, "b": 6.455, "c": 6.544, "alpha": 76.78, "beta": 63.09, "gamma": 63.06}, "sites": [["Ag", "1a", 0, 0, 0], ["Mo", "1a", 0.4996, 0.9991, 0.0013], ["N", "1a", 0.7535, 0.5023, 0.4976], ["H", "1a", 0.6268, 0.4133, 0.5708], ["H", "1a", 0.6568, 0.6599, 0.5752], ["H", "1a", 0.7959, 0.533, 0.3243], ["H", "1a", 0.9361, 0.404, 0.5176], ["Se", "1a", 0.1677, 0.9087, 0.3296], ["Se", "1a", 0.4112, 0.0886, 0.6672], ["Se", "1a", 0.5058, 0.3296, 0.0822], ["Se", "1a", 0.9186, 0.6669, 0.9203]], "relaxed_in": "r²SCAN+rVV10", "starting_structure": "a calculated one from the Open Quantum Materials Database"}, "ground_state": {"method": "r²SCAN+rVV10", "program": "dft", "energy_above_hull_meV_per_atom": 43, "band_gap_eV": 0.93, "magnetic_order": "none"}, "notes_on_the_results": {"notes": ["The gap with spin–orbit coupling is HSE06's, less the 0.01 eV that the coupling takes from the gap in r²SCAN on this structure."]}, "run_times": {"this_property": ["HSE06 single point with band energies (11 atoms, 80 k-points, bands at 6 k-points): 30 s on 16 vCPUs (Intel Xeon).", "HSE06 single point (11 atoms, 80 k-points): 35 s on 16 vCPUs (Intel Xeon).", "r²SCAN single point (11 atoms, 4×4×4 k-mesh): 15 s on 4 vCPUs (Intel Xeon).", "r²SCAN single point (11 atoms, 252 k-points): 18 s on 16 vCPUs (Intel Xeon).", "r²SCAN single point with band energies, 3 runs (11 atoms, 150 k-points): from 5 s (bands at 15 k-points) to 17 s (bands at 374 k-points) on 16 vCPUs, summing to 33 s.", "r²SCAN+SOC single point with band energies (11 atoms, 80 k-points, with a search for the band edges over many further k-points): 58 s on 16 vCPUs (Intel Xeon).", "Together these used 47 vCPU-minutes.", "Of these, the runs added for a study of the band edges with spin–orbit coupling (methods run: r²SCAN, r²SCAN+SOC) used 30 vCPU-minutes.", "A calculation may also rest on runs that weren't added for it."]}}